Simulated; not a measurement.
{"title": "A matched pair for the selective deposition of HfO₂: Hf(MeCp)₂Me(OMe), with no inhibitor, on Cu(111) and on TiO₂", "precursor": "Hf(MeCp)₂Me(OMe) [methoxo(methyl)bis(methylcyclopentadienyl)hafnium]", "series": ["Selective deposition: each precursor, with no inhibitor, on two surfaces. The first is bare Cu(111), and the second is amorphous TiO₂ with 4.1 OH per nm²", "Selective deposition: Hf(MeCp)₂Me(OMe) [methoxo(methyl)bis(methylcyclopentadienyl)hafnium], with no inhibitor, on two surfaces. The first is bare Cu(111), and the second is each member in turn"], "method": "Plane-wave PAW DFT, on periodic slabs. Learned potentials quenched any glass and proposed the poses and paths, and r²SCAN+rVV10 refined the lowest, so it gives the structures, bond lengths and charges. The other functionals' energies are single points on those structures, with hybrids only where the slab has a gap. A lower pose or path may exist, and only a few sorts of first reaction were searched.", "known_errors": "Such calculations failed our test of whether they predict a measured selectivity. A kinetic rule, which we fixed beforehand, turned their energies into a call of growth on one surface, on the other, or with no selectivity. It was right for 22 of 50 published cases (44%), where always saying “no selectivity” is right for 25. Of the 25 selective cases it got 6 and had 3 backwards, and it called 9 of the other 25 selective. Where all the functionals agreed it was right for 19 of 38. On 24 further cases it got 11, as does that same guess. This tests the slabs, the energies and that rule together, and says nothing of any one energy's accuracy. The simpler comparisons of rates that are given here weren't tested themselves, and neither they nor the methods' agreement should be read as a forecast of whether or where a film grows. Each surface is one small, ideal patch, which is taken to stay as it is. A rate is that of the most reactive site that was found, however scarce, so a face with few such sites can seem as reactive as one with many. Steps, grain boundaries, dirt, later reactions, the precursor's decomposition in the gas and the growth of nuclei are left out, so a ratio of first steps' rates isn't a film's selectivity. This method's transition states missed our check against measurements: r²SCAN+rVV10 put 18 of 19, mostly of small molecules on silicon and metals, lower against the gas than experiments do, and was off by 0.38 eV on average (76% of their mean size, or 3.7 decades in a rate at 250 °C), and rev-vdW-DF2 by 0.30 eV (59%). A second check judged r²SCAN+rVV10's mean errors by pass marks that we fixed beforehand. Its measurements are mostly of small molecules, and its desorptions mostly of weakly bound ones, near 200 K. The 55 free-energy barriers to desorption from metals were 22% off, mostly too high, which passes, but is no better than guessing one value for all (rev-vdW-DF2 was 30% off, mostly too low, and misses). Without Au and Ag r²SCAN+rVV10's error is 32%, which would miss. The 31 on bare oxides and graphite were 18% off, which passes (rev-vdW-DF2 was 29% off, and misses). The 20 prefactors of desorption were 1.5 decades off, mostly too high, which only just passes, but is no better than guessing one value for all. The 16 free-energy barriers to a first reaction on metals were 26% off, mostly too low, which misses (rev-vdW-DF2 was 26% off, mostly too low, and misses). The 14 free-energy barriers to a layer's decomposition on metals were 51% off, mostly too high, which misses, and is no better than guessing one value for all (rev-vdW-DF2 was 50% off, and misses). The worst was four times too high, in a perfect layer that left its fragments no free site, and 3 more layers gave no value. The 10 chances that a precursor reacts at a collision were 4.2 decades off, too high in 8, which misses, and is no better than guessing one value for all (rev-vdW-DF2 was 4.0 decades off, too high in 8, and misses). About half of those references are our estimates from the dose that saturates a face, whereas the calculation is for its best site. The 12 chances that H₂ or CH₄ reacts at a collision with a metal were 1.6 decades off, too high in 12, which passes (rev-vdW-DF2 was 1.0 decades off, too high in 10, and passes). The 43 full layers' densities were 27% off, which misses. On metals the outcome was right for 42 of 43 molecules that react on heating, and 18 of 27 that leave whole, which misses. Another 5 of its slowest cases hadn't ended. No rate was checked for a precursor of Mo, Ru or Hf, on a native oxide, or for any precursor on a layer.", "definitions": "Energies are electronic ones, in eV, with no zero-point term. A binding energy, a top and a reaction energy count from the surface and the molecule apart, and are negative where they lie lower. A reaction's top is its highest saddle, or what stands in for one, and its products may lie higher still. Its barrier is that top above the whole molecule's bound state, as it's given. No barrier was searched between that state and the gas or a path's start, so the desorption barrier is taken as the binding's size. A reaction's values are those of the site where its path was followed, and its product may lie lower at another. A table of the fastest reaction's rates takes each method's own fastest at each temperature. A star marks what is bound to the surface, and ·H a molecule or ligand that has taken up a hydrogen.", "rates": {"about": "Rates are by transition-state theory, from each named method's energies on r²SCAN+rVV10's structures, with a value for each temperature. The spread is the range of the methods' logarithms. rev-vdW-DF2 and optB88-vdW are close kin, so their agreement shows little. Gases are ideal, with their translation, rigid rotation, symmetry number and spin. Calculated vibrations are r²SCAN+rVV10's harmonic ones, of the whole molecule and of the surface's light atoms that it engages. A small imaginary one counts as real, and any under 50 cm⁻¹ is raised to that. Estimated vibrations come from a rule of ours, which turns a gas's rigid motions into soft vibrations and is fitted to calculated ones, so their prefactors are only typical ones. On 919 calculated states, most of them outside that fit, it misses the free energy's thermal part by 12% on average (about 13-fold in a rate at 280 °C), and by far more with bulky ligands, so it's shifted to match a like calculated state where there is one. Every site is taken to cover 0.2 nm², to match the calculated one, to ignore its neighbours and to trap each molecule that strikes it while it's empty. Desorption follows from that by detailed balance. “At once” marks a constant over kT/h, about 10¹³ s⁻¹, where this theory fails and no spread is given. A reaction's rate is how fast an unreacted site is converted for good, if that were its only reaction. A product can fall back until its by-product leaves, or until a further step uses it up, which is assumed to take a second. Only the time that a site spends unreacted is counted, so a rate can exceed that step's. An H atom that splits off an arriving molecule on a metal is assumed not to return. The rate includes the wait for a molecule, so it can't exceed the collisions, and methods that all reach that limit may still differ on the barrier. Tunnelling, other conformers and a weakly bound molecule's free gliding are left out, so the spread isn't the whole error. These are single steps on an ideal face, and not rates of growth.", "celsius": [150, 250, 350], "pressures_Pa": {"precursor": 10}}, "surfaces": {"Cu(111)": {"is": "bare Cu(111)", "work_function_eV": {"r²SCAN+rVV10": 4.94}}, "TiO₂": {"is": "amorphous TiO₂ with 4.1 OH per nm²", "note": "This is one patch of 1.5 nm² of one glass, whose sites differ from each other and from other patches'. It has a hollow about 5 Å deep. In r²SCAN+rVV10 its three water molecules gain 1.35, 1.05 and 0.44 eV in turn, so the last is too weakly bound to stay even in moist air, and the second would probably desorb in a hot, dry reactor.", "slab's_band_edges_from_the_vacuum_eV": {"r²SCAN+rVV10": {"highest_filled": -7.82, "lowest_empty": -4.6}, "HSE06-D3(BJ)": {"highest_filled": -8.55, "lowest_empty": -4.15}}}}, "precursor_on_the_clean_surfaces": {"Cu(111)": {"cell": "1.48 nm², 108 atoms before the gas, 3×3 k-points and 540 eV", "whole_molecule": {"held_by": "no bond or hydrogen bond, going by distances", "shortest_distances_Å": {"its H to the face's Cu": 1.98}, "bader_charge_of_the_bound_molecule_e": 0.03, "binding_energy_eV": {"r²SCAN+rVV10": -1.19, "rev-vdW-DF2": -0.87, "optB88-vdW": -1.08, "spread": "0.32 eV (27%)"}, "vibrations": "calculated", "desorption": {"log10_prefactor_per_second_at_250_C": 18.1, "log10_rate_constant_per_second": {"r²SCAN+rVV10": [4.6, 7.2, 9.0], "rev-vdW-DF2": [8.3, 10.2, 11.5], "optB88-vdW": [5.9, 8.3, 9.8], "spread": [3.7, 3.0, 2.5]}}}, "fastest_reaction_by_r²SCAN+rVV10_at_250_C": {"equation": "Hf(MeCp)₂Me(OMe) → C₁₄H₁₉HfO* + H*, by C–H scission", "doubts": ["Some of these results are doubtful; see the notes after them."], "sort": "scission of one of its C–H bonds", "lengths_at_its_top_Å": {"C–H, parting": 1.7}, "bader_charge_of_the_gas's_atoms_at_its_end_e": -0.62, "barrier_eV": {"r²SCAN+rVV10": 1.13, "rev-vdW-DF2": 1.34, "optB88-vdW": 1.42, "spread": "0.29 eV (26%)"}, "reaction_energy_eV": {"r²SCAN+rVV10": -1.23, "rev-vdW-DF2": -0.53, "optB88-vdW": -0.6, "spread": "0.70 eV (57%)"}, "vibrations": "calculated", "log10_prefactor_per_second_at_250_C": 10.9, "notes_on_the_results": {"doubts": ["By r²SCAN+rVV10 at 250 °C its H could return within a second, so its rate holds only if that H is carried off.", "Its reaction energy is that of a lower form of the product, to which no way was calculated."]}}, "log10_rate_of_the_fastest_reaction_per_site_per_second": {"r²SCAN+rVV10": [-1.3, -1.9, -2.1], "rev-vdW-DF2": [-7.6, -6.8, -6.2], "optB88-vdW": [-6.1, -5.6, -5.2], "spread": [6.3, 4.9, 4.1]}, "other_reactions": [{"equation": "Hf(MeCp)₂Me(OMe) → Hf(MeCp)₂(OMe)* + Me*", "doubts": ["Some of these results are doubtful; see the notes after them."], "r²SCAN+rVV10": {"reaction_energy_eV": -1.2}, "notes_on_the_results": {"doubts": ["Its top is a constrained structure, and no saddle.", "At 250 °C its product mostly falls back."]}}]}, "TiO₂": {"cell": "1.46 nm², 117 atoms before the gas, 1×1 k-points and 540 eV", "whole_molecule": {"held_by": "1 bond between its O and the face's Ti and 1 bond between its Hf and the face's O", "shortest_distances_Å": {"its O to the face's Ti": 1.98, "its Hf to the face's O": 2.24}, "its_most_stretched_bond": "Hf–O, by 17%", "bader_charge_of_the_bound_molecule_e": 0.15, "binding_energy_eV": {"r²SCAN+rVV10": -1.63, "rev-vdW-DF2": -1.32, "optB88-vdW": -1.68, "HSE06-D3(BJ)": -1.79, "ωB97M-V": -1.75, "spread": "0.47 eV (29%)"}, "vibrations": "calculated", "desorption": {"log10_prefactor_per_second_at_250_C": 21.9, "log10_rate_constant_per_second": {"r²SCAN+rVV10": [4.2, 7.6, 9.9], "rev-vdW-DF2": [8.0, 10.6, 12.4], "optB88-vdW": [3.6, 7.1, 9.5], "HSE06-D3(BJ)": [2.3, 6.0, 8.6], "ωB97M-V": [2.8, 6.4, 8.9], "spread": [5.7, 4.6, 3.8]}}}, "fastest_reaction_by_r²SCAN+rVV10_at_250_C": {"equation": "O–H* + Hf(MeCp)₂Me(OMe) → O–Hf(MeCp)₂Me* + MeOH", "sort": "exchange of its OMe with the face's O–H", "lengths_at_its_top_Å": {"O–H, parting": 1.16, "H–O, forming": 1.23, "Hf–O, forming": 2.61}, "barrier_eV": {"r²SCAN+rVV10": 0.57, "rev-vdW-DF2": 0.44, "optB88-vdW": 0.44, "HSE06-D3(BJ)": 0.48, "ωB97M-V": 0.65, "spread": "0.21 eV (37%)"}, "reaction_energy_with_the_by_product_in_the_gas_eV": {"r²SCAN+rVV10": -1.13, "rev-vdW-DF2": -1.0, "optB88-vdW": -1.3, "HSE06-D3(BJ)": -1.5, "ωB97M-V": -1.26, "spread": "0.50 eV (44%)"}, "desorption_barrier_of_the_by_product_eV": {"r²SCAN+rVV10": 0.31, "rev-vdW-DF2": 0.22, "optB88-vdW": 0.31, "HSE06-D3(BJ)": 0.18, "ωB97M-V": 0.34, "spread": "0.16 eV (52%)"}, "vibrations": "calculated and estimated", "log10_prefactor_per_second_at_250_C": 14.5}, "log10_rate_of_the_fastest_reaction_per_site_per_second": {"r²SCAN+rVV10": [4.1, 4.1, 4.0], "rev-vdW-DF2": [4.1, 4.0, 3.4], "optB88-vdW": [4.1, 4.1, 4.0], "HSE06-D3(BJ)": [4.1, 4.1, 4.0], "ωB97M-V": [4.1, 4.1, 4.0], "spread": [0.0, 0.1, 0.6]}, "other_reactions": [{"equation": "O–H* + Hf(MeCp)₂Me(OMe) → O–Hf(MeCp)₂(OMe)* + CH₄", "r²SCAN+rVV10": {"reaction_energy_with_the_by_product_in_the_gas_eV": -2.91}}, {"equation": "Hf(MeCp)₂Me(OMe) → Hf(MeCp)₂(OMe)* + Me*", "doubts": ["Some of these results are doubtful; see the notes after them."], "r²SCAN+rVV10": {"reaction_energy_eV": -1.49}, "notes_on_the_results": {"doubts": ["At 250 °C its product mostly falls back.", "Another proposed path, which might be lower, came to nothing in DFT.", "One of its bonds parts where no saddle was located, so its saddle is that of another stage.", "Its reaction energy is that of a lower form of the product, to which no way was calculated."]}}]}}, "comparison": {"about": "These are calculated steps on ideal slabs, and no forecast of whether or where a film grows, even where the methods agree. A rule that we built on such steps called 22 of 50 published cases of selective deposition rightly (44%), where always saying “no selectivity” gets 25. What follows comes from the same states as the rates above. The precursor's uptake is how often an empty site gains it for at least a second. Where the bound molecule stays that long, every collision is assumed to count, less any that a calculated saddle before that state turns back. Otherwise it's the collisions times the chance of its likeliest reaction that leaves its central atom there. It has a range where a product can fall back or carry that atom off, or where the whole molecule, if it ignored its neighbours, would fill most sites but leaves within a second, as the further step that uses that state up takes a second or no time. Where r²SCAN+rVV10 has a by-product leave within that second, its calculated exit is the further step, and gives no range.", "log10_of_the_precursor's_uptake_on_Cu(111)_over_that_on_TiO₂": {"r²SCAN+rVV10": ["-5.3 to -0.1", "-5.9 to -0.9", "-6.1 to -1.8"], "rev-vdW-DF2": ["-11.7 to -3.4", "-10.8 to -4.1", "-9.6 to -4.0"], "optB88-vdW": ["-10.3 to -2.1", "-9.7 to -3.1", "-9.3 to -3.7"], "spread": [6.4, 4.9, 3.5]}, "at_250_C": "By r²SCAN+rVV10, on Cu(111) the precursor is taken up by reacting (Hf(MeCp)₂Me(OMe) → C₁₄H₁₉HfO* + H*, by C–H scission), at about 10^-2 s⁻¹, or at very roughly 10^3 s⁻¹ if the product of another path (Hf(MeCp)₂Me(OMe) → Hf(MeCp)₂(OMe)* + Me*), which can fall back, is used up at once. On Cu(111) that holds only if the H that it loses doesn't return. On TiO₂ the precursor is taken up by reacting (O–H* + Hf(MeCp)₂Me(OMe) → O–Hf(MeCp)₂Me* + MeOH), at about 10^4 s⁻¹. Its calculated uptake is left undecided between the two by r²SCAN+rVV10, but at least tenfold faster on TiO₂ by rev-vdW-DF2 and optB88-vdW."}, "run_times": {"about": "Measured hours of all the calculations that this pair draws on, most of which other records share. A card is a GPU.", "programs": ["dft", "dft", "PET-MAD-S 1.6.0", "dft-python", "simple-dftd3 1.7"], "r²SCAN+rVV10": {"core_hours": 1878.9}, "rev-vdW-DF2": {"core_hours": 78.5}, "optB88-vdW": {"core_hours": 67.81}, "HSE06-D3(BJ)": {"core_hours": 29.73, "card_hours": 0.01}, "ωB97M-V": {"core_hours": 234.65, "card_hours": 0.02}, "searches, and other runs": {"core_hours": 313.07, "card_hours": 0.15}}}